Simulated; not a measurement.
{"formula": "ZnSO4", "space_group": "Pnma", "property": "lattice thermal conductivity", "of": {"temperature_K": 300}, "method": {"name": "harmonic phonons by finite displacements in r²SCAN", "program": "Our DFT code for the forces and phonopy 4.13 for the interpolation, with our own scripts for the force constants and sums", "known_error": "In our tests of r²SCAN, 11 of 136 crystals with a measured structure had an imaginary mode, and in 7 crystals whose lowest mode was at 20i to 73i cm⁻¹, VASP's lay within 9 cm⁻¹ of it."}, "notes": ["The remaining notes are on the crystal's structure and ground state.", "The gap in r²SCAN is typically 20 to 30% too narrow, by our tests."], "caution": "Some of these results are doubtful; see the notes after them.", "values": {"conductivity_W_per_m_K": null}, "structure": {"cell": {"a": 8.615, "b": 6.678, "c": 4.763}, "sites": [["Zn", "4a", 0, 0, 0], ["S", "4c", 0.1785, 0.25, 0.4709], ["O", "4c", 0.1261, 0.25, 0.7676], ["O", "4c", 0.353, 0.25, 0.453], ["O", "8d", 0.125, 0.0663, 0.3331]], "relaxed_in": "r²SCAN", "starting_structure": "a measured one from the Crystallography Open Database"}, "ground_state": {"method": "r²SCAN", "program": "our DFT code", "energy_above_hull_meV_per_atom": 0, "magnetic_order": "none"}, "notes_on_the_results": {"notes": ["No conductivity was calculated, since the Boltzmann equation needs every phonon to be real.", "There are imaginary modes at 4 of the 8 wavevectors that were calculated. The lowest calculated mode is 43i cm⁻¹ at Γ. It has 91% of its kinetic energy on Zn. Zn moves furthest. So the crystal would distort at 0 K, unless zero-point motion prevents it. Heat can make such a structure stable, which harmonic phonons can't show."]}, "run_times": {"this_property": ["Our DFT code, r²SCAN single point (24 atoms, 64 k-points): 20 s on 4 vCPUs (AMD EPYC).", "Our DFT code, r²SCAN single point, 96 runs: from 8 s (24 atoms, 64 k-points) to 49 s (48 atoms, 32 k-points) on 16 vCPUs, summing to 35 min.", "Our DFT code, r²SCAN DFPT permittivity and Born charges with their ground state (24 atoms, 36 k-points, further k-points of its own for the field's response): 17 s on 16 vCPUs (AMD EPYC).", "phonopy, phonon spectrum and thermal properties from given force constants (24 atoms): 13 s on 4 vCPUs (Intel Xeon).", "phonopy, phonon density of states from given force constants (24 atoms): 3 s on 4 vCPUs (Intel Xeon).", "Together these used 9.5 vCPU-hours."]}}